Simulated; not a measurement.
{"formula": "Ho5Ir2", "space_group": "C2/c", "property": "relaxed structure and formation energy", "method": {"name": "r²SCAN", "program": "our DFT code", "known_error": "On compounds of trivalent lanthanides with 4f in the core in our tests, it missed measured volumes by 1.5% and five formation enthalpies by 0.1 eV per atom on average. Its competing phases and elements may have used one too. Put on one zero, their energies agreed within 0.13 meV per atom in nine of ten, but about one magnetic run in fifty ended in another state."}, "notes": ["A learned potential took the relaxation's first steps, and DFT finished it. No distortion of lower symmetry was looked for, except any that an order of spins or orbitals brings, so the crystal may be unstable against one.", "The values with spin–orbit coupling rest on a further run, with no atom moved. All the others leave it out. In our tests on six compounds, our DFT code and VASP differed by 0.01 eV per atom on average in the coupling's effect on the formation energy. The coupling's change in the states at the Fermi level is from a coarse mesh of k-points, which in our tests left it up to 0.06 per eV per atom off.", "The hull is built from a list of measured and predicted phases of these elements, in the same method. Most of those were relaxed by a learned potential and then loosely by DFT, which in a few left the potential's cell as it was.", "The states at the Fermi level are averaged over about 0.1 eV.", "A label such as Ho1 counts that element's sites, in the structure's order.", "Our list of phases has no other structure of this formula, so none was compared.", "Ho is calculated as trivalent, with its 4f electrons held in the core, so their moment and levels are left out. Its PAW file is pslibrary's, regenerated with an added f projector that was set by agreement with VASP.", "Its values with spin–orbit coupling are our DFT code's without it, plus the changes that VASP finds in r²SCAN, since our DFT code can't add it with our PAW files that hold 4f electrons in the core."], "structure": {"cell": {"a": 15.54, "b": 6.467, "c": 7.128, "beta": 96.81}, "sites": [["Ho", "4e", 0, 0.0693, 0.25], ["Ho", "8f", 0.0917, 0.3806, 0.9175], ["Ho", "8f", 0.22, 0.0648, 0.319], ["Ir", "8f", 0.1094, 0.2182, 0.5723]], "relaxed_in": "r²SCAN", "before_relaxation": {"source": "a calculated one from the Materials Project", "space_group": "C2/c", "cell": {"a": 15.628, "b": 6.485, "c": 7.17, "beta": 96.81}, "sites": [["Ho", "4e", 0, 0.0727, 0.25], ["Ho", "8f", 0.0909, 0.3788, 0.9183], ["Ho", "8f", 0.2212, 0.0672, 0.3186], ["Ir", "8f", 0.1095, 0.2177, 0.5734]]}}, "values": {"formation_energy_eV_per_atom": -0.75, "energy_above_hull_meV_per_atom": 0, "band_gap_eV": 0.0, "states_at_fermi_level_per_eV_per_atom": 0.85, "unenhanced_sommerfeld_coefficient_mJ_per_K2_per_mol_of_atoms": 2.01, "density_g_per_cm3": 11.29, "volume_Å3_per_atom": 25.4, "magnetic_order_without_4f_moments": "none", "formation_energy_with_spin_orbit_eV_per_atom": -0.76, "band_gap_with_spin_orbit_eV": 0.0, "states_at_fermi_level_with_spin_orbit_per_eV_per_atom": 0.8, "dimensions_of_bonding": 3, "is_polar": false, "nearest_neighbours_Å": {"Ho–Ir": 2.72}, "neighbours": {"Ho1": "4 Ir (2 at 2.86 and 2 at 2.91 Å) and 8 Ho at 3.39 to 3.67 Å", "Ho2": "3 Ir (1 at 2.72, 1 at 2.82 and 1 at 3.31 Å, the nearest two 134° apart) and 7 Ho at 3.39 to 3.62 Å", "Ho3": "3 Ir (1 at 2.82, 1 at 2.95 and 1 at 3.02 Å) and 9 Ho at 3.40 to 3.66 Å", "Ir": "8 Ho at 2.72 to 3.31 Å"}, "lowest_mixture_of_other_formulas": [{"formula": "Ho3Ir", "space_group": "Pnma", "share_of_atoms": 0.714, "formation_energy_eV_per_atom": -0.657, "structure_is_from": "the Materials Project"}, {"formula": "Ho5Ir3", "space_group": "P4/ncc", "share_of_atoms": 0.286, "formation_energy_eV_per_atom": -0.92, "structure_is_from": "the Materials Project"}], "energy_above_that_mixture_meV_per_atom": -18}, "notes_on_the_results": {"notes": ["The formation energy is relative to hcp Ho (with weak ferromagnetic 5d moments in r²SCAN; another order or stacking of that metal may lie slightly lower) and fcc Ir.", "The relaxed crystal is itself among the listed phases, one from the Materials Project, and the Materials Project or the COD lists a sample in its space group.", "Formation energies here have false steps from one lanthanide to the next. The energy above the hull mostly cancels these steps. These calculations overstate the lanthanides' contraction. In our r²SCAN tests against measured cells, insulators' volumes were typically 2% too large with Pr or Nd and 1 to 2% too small with Dy to Tm, against 0.5% too large with Y, La or Lu.", "No lower state came from starting with parallel or opposed spins.", "In r²SCAN the crystal came out without moments, but a metal with much Ho can have a lower state with weak 5d moments, as the element has. Its formation energy, and any height above the hull, would then be slightly too high."]}, "run_times": {"relaxation_and_ground_state": ["The learned potential PET-OMat, first guess at the structure, which DFT may not use (14 atoms): 9 s on 4 vCPUs (AMD EPYC).", "Our DFT code, r²SCAN single point, 2 runs (14 atoms): 25 s (100 k-points, light settings) and 40 s (30 k-points, spin-polarised) on 4 vCPUs (AMD EPYC).", "Our DFT code, r²SCAN single point, 20 runs (14 atoms): from 10 s to 59 s (both of those: 100 k-points, spin-polarised, light settings) on 16 vCPUs (AMD EPYC), summing to 8.0 min.", "Our DFT code, r²SCAN relaxation (14 atoms, 120 k-points, 6 steps): 29 s on 16 vCPUs (AMD EPYC).", "Our DFT code, r²SCAN single point with band energies (14 atoms, 144 k-points, bands at 198 k-points): 30 s on 16 vCPUs (AMD EPYC)."]}}